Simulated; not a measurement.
{"film": "CoSi", "face": "CoSi(100)", "precursor": "Co(CH2CHCH2)(CO)3", "co_reactants": ["SiH2I2"], "about": "A calculated cycle of thermal atomic layer deposition (ALD), in growth on one face of the film itself, so it says nothing of nucleation on another material. Its values are calculated, and use a measurement only where they say so. The precursor and the process may never have been tried, and volatility wasn't calculated. * marks an adsorbed species, (g) a gas and (s) a solid. Formulas show which atoms are joined, and no multiple bonds.", "caveat": "In rev-vdW-DF2's tests of this slab with Cl, CO and an adatom, a finer k-mesh than the energies' moved an energy of adsorption by up to 0.008 eV (0.5%), a wider cell (where the site was the same) by 0.005 eV (0.3%), and more held layers by 0.01 eV (0.7%), where the percentages are of those energies' mean size. The clean slab has no moment in rev-vdW-DF2, but r²SCAN+rVV10 has a magnetic state that is 20 meV an atom lower, which isn't used.", "series": ["Thermal ALD on CoSi(100) with SiH2I2, in which the metal's precursor changes", "Thermal ALD on CoSi(100) from Co(CH2CHCH2)(CO)3, in which the co-reactant changes", "Thermal ALD from Co(CH2CHCH2)(CO)3 and SiH2I2, in which the film or its face changes"], "conditions": "Co(CH2CHCH2)(CO)3 at 10 Pa for 2 s, then SiH2I2 at 100 Pa for 10 s, each followed by 5 s in vacuum.", "method": {"slab": "The slab was cut from the crystal at rev-vdW-DF2's lattice (a = 4.419 Å), and is 7.5 Å thick, with its lowest 50% of atoms held and Co and Si outermost. In rev-vdW-DF2 it had the lowest surface energy, by only 1 to 3%, of 29 endings of 6 low-index faces that aren't polar, each in its smallest cell, at chemical potentials midway between those of the film's equilibria with its two neighbouring solids.", "dft": "Plane-wave PAW DFT in our DFT code. Each adsorbed fragment and each step was calculated alone on a slab about 11 to 14 Å wide. Learned potentials proposed poses and paths, and rev-vdW-DF2 gave the structures and the adsorbates' harmonic vibrations. r²SCAN+rVV10, optB88-vdW and RPBE are single points on those. optB88-vdW is close kin to rev-vdW-DF2, so their agreement shows little. RPBE has no dispersion, and can leave a molecule unbound on those structures, which acts as a false barrier to its landing, so its kinetics means little for bulky precursors. r²SCAN+rVV10 would make this slab a magnet, so for states with a moment it ran without spin, and rev-vdW-DF2's change with spin was added. ", "network": "The steps were listed by rule: the loss of each ligand, the scissions of small fragments, chosen transfers of H and of ligands, and the ways to volatile products. A step outside that list may be faster. A metal complex or silane that any of our cycles doses is taken only in the pose in which it lands, even where a step makes it on the face. Some have a form that is lower by 0.2 to about 2 eV, so such a step can be far too slow. A larger ligand breaks down only by the one or two routes that a rough search with the learned potential PET-MAD found easiest, and takes H in one order. That choice matters: for one Ru precursor, adding other cycles' carbon fragments cut the growth 7 to 600 times, and the precursor's own deposition thousands of times.", "rates": "Harmonic transition-state theory, on the adsorbates' own modes less a saddle's lowest, with those under 50 cm⁻¹ raised to that, and ideal gases with their full entropy. There's no tunnelling, and equivalent paths count once. Diffusion and a molecule's landing in its adsorbed state are assumed to have no barrier. An atom joins or leaves a solid, with no barrier, as a bare adatom. On a flat face a lone one usually lies well above the solid, so the last ligand may leave more easily at a real step or island. A metal atom can also do so with one of the face's O, as at a kink, and in a further run with one halogen. Either can give etching, which may or may not be real. Where DFT's layers of a compound film's own elements, or of Al or Zn, gather into islands, atoms also pass straight between those and the solids, which can speed etching as well as growth, though a step's values are a lone adatom's. Other atoms first have to leave theirs.", "simulation": "Our own mean-field rate equations, with 15 sites a nm² and nothing fitted to measurements, ran from the clean face for up to 100 cycles. Residues can go on building up for thousands, so even a growth that isn't marked as still changing may later fall, or stop. By-products never return, one with a metal, Si or B but no C or H leaves no faster than its vapour pressure in that functional allows (where it isn't also a reactant, and the calculated solids and 100 Pa of O2 can make it up; RPBE's is often many powers of ten above the others', and can give false etching), and the face keeps its structure. In a cycle, residues stay on top and block the face, and a solid that their chemical potentials favour is only noted. The precursor was also run by itself, on the steps that all its cycles on this face share, and once more with its metal's carbides, nitrides, oxides and phosphides free to grow and one atomic layer of the film within reach. Any carbon of its own can also become graphite, with no barrier, in a third such run, and in no other. In those three its own O, and its N except on a nitride, are crowded as its other fragments are. No other solid has a surface of its own, so the model can miss the growth of an oxide that ends a real window. The cycles ended sooner only where they repeated exactly, or were very slow to integrate. Any others are marked as still changing if their deposit varied by over 5% plus 0.005 atoms a nm² in the last 30, unless they swing. A swing's mean can depend on the time steps. The metal and each calculated compound of the film's two elements can grow, with no barrier to nucleation or to mixing, though a bare metal atom reaches a compound only through its pure solid, and one atomic layer of the earlier film can react in each cycle, or in the whole of a reactant's run by itself. Many windows rest on that depth. Si or B that nothing takes up stays adsorbed, so its dose limits itself by assumption. Bare foreign adatoms that are under 1e-20 a site name no solid, unless the face also holds islands of them, or bare carbon chains.", "crowding": "A fragment's binding weakens as in DFT's layers of it, or of one with the same two or more atoms other than H, and steeply beyond the densest, which a small cell can make too sharp for a large ligand. Any other, and NH3, is raised by the layer's spreading pressure times its van der Waals footprint, and if it's volatile by at most its binding. Any attraction in DFT's layers is left out, unless single atoms gather into islands. A gas with a calculated vapour pressure counts as volatile above 1e-4 Pa, a sharp switch that can itself start or stop the growth. Only this cycle's own layers lend their curves, so another cycle on this face may crowd the same fragment differently. A molecule that may lie on top of the layer takes almost no room, so one that evaporates slowly can pile up past a layer. A metal complex's saddle is raised as its reactants are, and any other by the mean of its two sides. There are no hydrogen bonds between unlike species, so NH3 and H2O are hindered too much. In 5678 of our rev-vdW-DF2 calculations of a fragment or a saddle in a layer of another, made after this rule was chosen, the mean rise was 0.52 eV, and 0.80 eV by this rule, whose mean error was 0.50 eV (77% of the rises' mean size). 40% of those layers were of O, CO, Cl or F, and 75% on pure metals. A full layer can jam, since a step's products need their whole size in it, which can give a false lack of growth. Growth can be very sensitive to those sizes: making one residue 7% smaller cut one cycle's a hundredfold, and giving fragments that differ only in H their own sizes, in place of one, moved some onsets by over 200 K, in several functionals alike. The model also assumes that H crowds only H, that bare metal atoms crowd only each other, that a co-reactant's own O, N, halogen, Si, B, Al or Zn species crowd only each other (but for O beside a halide or oxide precursor), and that all the rest crowd each other. In DFT's layers those groups do crowd each other. The assumption stands in for a real layer's defects and for reactions on top of it, so the groups' amounts can add up to more than a real face holds. One further run has a single group. Where a layer was calculated in two cells, and its lone fragment binds more strongly in the wider one than in the narrower, that gain is left out, as is any smaller repulsion."}, "checks_against_measurements": ["This model missed our pass mark against published processes (70% of each outcome right, and temperatures within 50 K, better than guessing their median and 75% in order). So did an earlier version, whose cases guided its changes. It ran at its own doses, on flat faces, and is fitted to no case, but wasn't built blind to any. Growth counted, self-limited or not, at any temperature that the paper tried, unless one foreign solid stayed favoured. The figures are rev-vdW-DF2's. Its new cases are too few for a pass. Of 6 processes that grew the metal, it grew it in 3, but all of those are just old cases with one more dose. In 6 that grew an oxide or a nitride, it grew no metal, but nothing else either. For 7 precursors, its temperatures of decomposition were a mean 219 K from the published ones (42% of the absolute temperature; +162 K with its sign), or 120 K (23%; +40 K) if their carbon can become graphite, against 85 K for guessing their median. Many of the published ones are only upper bounds, and one is disputed. On the old cases, which are no test of the changes, it grew the metal in 19 of the 24 that did (RPBE in 4, and rev-vdW-DF2 in 2 if every adsorbate crowds every other), and wrongly in 3 of the 11 that didn't. It was off by 78 K (16%; +58 K) in 18 lowest reported temperatures of growth, against 47 K for guessing, and by 267 K (50%; +255 K) in 8 of decomposition, or 126 K (24%; +37 K) with graphite, against 86 K. Temperatures outside 50 to 650 °C count as those ends, and without graphite 9 of the 15 precursors didn't decompose below 650 °C. Most of the processes that grew the metal burn the ligands of Ru, Rh or Ir, and none confirms the model's growth from a chloride, or of a silicide or an aluminide.", "Against the tabulated enthalpies of 26 whole reactions of 12 precursors (halides, carbonyls and RuO₄), for each molecule of precursor, the mean absolute error was 1.57 eV (47% of the mean size) in rev-vdW-DF2, 1.59 (47%) in r²SCAN+rVV10, 1.94 (57%) in optB88-vdW and 1.76 (52%) in RPBE. Every one was too far uphill in every method, so the methods' spread doesn't show this error. VASP repeated three of them in all but RPBE, and was a further 0.05 to 0.36 eV uphill (2% to 13% of the error). In rev-vdW-DF2, 93 differences between them of over 0.3 eV (5.1 on average) were 15% off, and 95% had the right sign. So rev-vdW-DF2 missed our pass mark (0.5 eV and 15%). For 3 that burn two precursors' ligands, the mean absolute error was 5.53 eV (8.9% of the mean size) in rev-vdW-DF2, 4.46 (7.1%) in r²SCAN+rVV10, 5.67 (9.1%) in optB88-vdW and 4.88 (7.8%) in RPBE. So rev-vdW-DF2 missed our pass mark (the same).", "Against 15 barriers of small molecules on Ru, Rh, Ir and NiAl, derived from measurements (three are those of functionals that match molecular beams, one of them RPBE), the mean absolute error was 0.41 eV (46% of the mean size) in rev-vdW-DF2, 0.50 (55%) in r²SCAN+rVV10, 0.35 (39%) in optB88-vdW and 0.16 (18%) in RPBE. On average rev-vdW-DF2 put the 7 from the gas 0.56 eV (77%) too low, the 5 splittings on the surface 0.29 eV (31%) too low and the 3 recombinations 0.28 eV (22%) too high. In rev-vdW-DF2, 29 differences between them of over 0.2 eV (0.87 on average) were 58% off, and 86% had the right sign. So rev-vdW-DF2 missed our pass mark (0.2 eV and 25%, with differences under 50% off and 85% right in sign). RPBE met it. Trends between faces are barely tested. No measured case had a halogen, a precursor or a large ligand, or was on Mo or a silicide.", "Against 9 binding energies of H, O and small molecules on Ru, Rh and Ir, derived from measurements, the mean absolute error was 0.33 eV (29% of the mean size) in rev-vdW-DF2, 0.49 (43%) in r²SCAN+rVV10, 0.33 (29%) in optB88-vdW and 0.29 (25%) in RPBE. In rev-vdW-DF2, all of them were too strong. RPBE's error is mostly that of NH₃ and two alkanes, which it binds too weakly or not at all. In rev-vdW-DF2, 7 differences between them of over 0.2 eV (0.61 on average) were 25% off, and 100% had the right sign. So rev-vdW-DF2 missed our pass mark (0.2 eV and 25%, with differences under 50% off and 85% right in sign). Trends between faces are barely tested. No measured case had a halogen, a precursor or a large ligand, or was on Mo or a compound."], "this_network": {"fragments": 75, "steps": {"with a saddle": 109, "with no saddle on their lowest proposed path": 5, "dropped, since a fragment of theirs falls apart by itself": 2}, "layers": 16}, "how_steps_are_given": "All are for the bare face, and count from reactants that lie apart, so crowding changes them. A rate is the constant times each reactant's coverage, and a landing's is for one site at its dose's pressure. The bonds and the prefactor are rev-vdW-DF2's, and the prefactor goes with the electronic barrier at 300 °C. The lists of fastest steps rank only scissions, chosen transfers and desorption, and not additions or most other reverse steps, which may be faster.", "cycle": {"simulation": "rev-vdW-DF2's at 200 °C", "outcome": "self-limited growth, off the film's composition", "its last cycle's balance for each Co atom, to two figures, without traces but with side reactions, which an endless supply of gas can make huge": "Co(CH2CHCH2)(CO)3(g) + 2300 SiH2I2(g) → CoSi2(s) + 1.9 SiI4(g) + 0.75 CH3CHCH2(g) + 0.3 C2H4(g) + 2300 SiI2(g) + 3 CO(g) + 2300 H2(g) + 0.058 I2(g) + 0.09 CH4(g)", "doubt": "For its gases to leave at 200 °C, the model's crowding has to weaken their binding: SiI2's by at least 1.8 eV and SiI4's by at least 1.7 eV. On a real face they may stay, or react in another way.", "route": "One closed route along that cycle's net flows, for one unit of CoSi2. Others run beside it, so its net reaction needn't be the balance.", "net": {"reaction": "Co(CH2CHCH2)(CO)3(g) + 4 SiH2I2(g) → CoSi2(s) + 2 SiI4(g) + CH3CHCH2(g) + 3 CO(g) + 7/2 H2(g)", "electronic energy, and free energy at 200, 300 and 400 °C with each gas at 1 bar, in eV": {"rev-vdW-DF2": [0.25, -2.34, -2.83, -3.33], "r²SCAN+rVV10": [0.44, -2.16, -2.65, -3.15], "optB88-vdW": [0.48, -2.11, -2.61, -3.1], "RPBE": [0.58, -2.02, -2.51, -3.01]}, "agreement": "The functionals agree on the sign at 300 °C, where they differ by up to 0.32 eV, or 12% of its mean size.", "by_other_methods": {"about": "Enthalpy at 298 K, partly from measurement. The gases and the solid's free atoms are in each method, in Gaussians, with rev-vdW-DF2's vibrations. The atoms condense by their elements' measured enthalpies of sublimation (CRC Handbook, 2000), and a compound forms from its elements in rev-vdW-DF2. It has no spin–orbit coupling, whose lowering of a heavy atom would put deposition further downhill. No rate or simulation uses it. Against the tabulated enthalpies of 12 reductions of gaseous halides and oxides by H₂, the mean absolute error was 0.46 eV (20% of the mean size) in ωB97M-V, 0.55 (23%) in ωB97M(2) and 0.35 (15%) in CCSD(T). So ωB97M-V missed our pass mark (0.5 eV and 15%). On the 26 reactions by which the slabs' methods were checked, the mean absolute error was 0.72 eV (21% of the mean size) in ωB97M-V, 0.85 (25%) in ωB97M(2) and 0.32 (9.4%) in CCSD(T). On the 3 that burn ligands, the mean absolute error was 1.68 eV (2.7% of the mean size) in ωB97M-V, 1.68 (2.7%) in ωB97M(2) and 0.32 (2.1%) in CCSD(T) (on the 1 that gave a value). No scored case had Rh or Ir. The double hybrid ωB97M(2) can break down on Ni and Co complexes: it gives 4.0 eV for Ni(CO)4 → Ni + 4 CO, over twice CCSD(T)'s 1.9. No scored case had Co.", "enthalpy_at_25_°C_eV": {"ωB97M-V": -2.03, "ωB97M(2)": 1.59}}}, "doses": [{"dose": "Co(CH2CHCH2)(CO)3", "sum": "Co(CH2CHCH2)(CO)3(g) + 2 Si* → CoSi2(s) + 2/3 CH3CHCH2(g) + 1/3 CH2CHC* + 3 CO(g)", "steps": [{"step": "Co(CH2CHCH2)(CO)3(g) → Co(CH2CHCH2)(CO)3*", "rev-vdW-DF2": [-2.01, 0.0, 3.8, 3.7, 3.7], "r²SCAN+rVV10": [-2.34, 0.0, 3.8, 3.7, 3.7], "optB88-vdW": [-1.94, 0.0, 3.8, 3.7, 3.7], "RPBE": [-0.17, 0.0, -1.5, -1.6, -1.7]}, {"step": "Co(CH2CHCH2)(CO)3* → Co(CH2CHCH2)(CO)2* + CO*", "rev-vdW-DF2": [-1.94, 0.36, 9.9, 10.6, 11.1], "r²SCAN+rVV10": [-1.96, 9.3, 10.1, 10.7], "optB88-vdW": [-1.92, 0.27, 10.8, 11.4, 11.7], "RPBE": [-2.08, 0.05, 13.0, 13.1, 13.1], "bonds_at_the_saddle": "Co–C 3.15 Å", "log10_prefactor": 13.7}, {"step": "Co(CH2CHCH2)(CO)2* → Co(CH2CHCH2)(CO)* + CO*", "rev-vdW-DF2": [-0.62, 0.22, 10.4, 10.9, 11.2], "r²SCAN+rVV10": [-0.71, 0.22, 10.4, 10.9, 11.2], "optB88-vdW": [-0.57, 0.22, 10.5, 10.9, 11.2], "RPBE": [-0.75, 0.13, 11.5, 11.7, 11.9], "bonds_at_the_saddle": "Co–C 2.35 Å", "log10_prefactor": 12.9}, {"step": "Co(CH2CHCH2)(CO)* → Co(CO)* + CH2CHCH2*", "rev-vdW-DF2": [0.38, 1.03, 2.4, 4.4, 5.8], "r²SCAN+rVV10": [0.42, 0.6, 2.9, 4.5], "optB88-vdW": [0.32, 0.9, 3.7, 5.4, 6.7], "RPBE": [0.25, 0.81, 4.7, 6.3, 7.4], "bonds_at_the_saddle": "Co–C 3.09 Å", "log10_prefactor": 13.4}, {"step": "CH2CHCH2* → CH2CHCH* + H*", "times": "1/3", "rev-vdW-DF2": [0.49, 1.27, 2.0, 4.1, 5.6], "r²SCAN+rVV10": [0.47, 1.38, 0.8, 3.2, 4.8], "optB88-vdW": [0.54, 1.29, 1.8, 4.0, 5.5], "RPBE": [0.59, 1.33, 1.4, 3.6, 5.2], "bonds_at_the_saddle": "C–H 1.84 Å", "log10_prefactor": 15.3}, {"step": "CH2CHCH* → CH2CHC* + H*", "times": "1/3", "rev-vdW-DF2": [0.43, 0.91, 4.9, 6.4, 7.4], "r²SCAN+rVV10": [0.45, 0.98, 4.2, 5.8, 6.9], "optB88-vdW": [0.46, 0.96, 4.4, 5.9, 7.1], "RPBE": [0.59, 1.1, 2.9, 4.7, 6.0], "bonds_at_the_saddle": "C–H 1.56 Å", "log10_prefactor": 14.4}, {"step": "CH2CHCH2* + H* → CH3CHCH2*", "times": "2/3", "rev-vdW-DF2": [-0.11, 0.51, 7.6, 8.5, 9.2], "r²SCAN+rVV10": [-0.04, 0.5, 7.6, 8.6, 9.3], "optB88-vdW": [-0.12, 0.58, 6.8, 7.9, 8.7], "RPBE": [-0.23, 0.52, 7.4, 8.4, 9.1], "bonds_at_the_saddle": "C–H 1.58 Å", "log10_prefactor": 13.0}, {"step": "CH3CHCH2* → CH3CHCH2(g)", "times": "2/3", "rev-vdW-DF2": [1.32, 1.32, 4.0, 6.3, 7.8], "r²SCAN+rVV10": [1.47, 1.47, 2.4, 5.0, 6.8], "optB88-vdW": [1.29, 1.29, 4.4, 6.6, 8.1], "RPBE": [0.49, 0.49, 12.9, 13.1, 13.1], "log10_prefactor": 17.9}, {"step": "Co(CO)* → Co* + CO*", "note": "Its lowest proposed path had no saddle. Any further barrier is the height of a pose on that path over the lowest one.", "rev-vdW-DF2": [0.09, 7.7, 8.4, 9.0], "r²SCAN+rVV10": [0.12, 0.37, 8.2, 8.9, 9.3], "optB88-vdW": [0.06, 0.39, 7.9, 8.6, 9.1], "RPBE": [-0.01, 0.46, 7.2, 8.1, 8.7], "log10_prefactor": 12.1}, {"step": "CO* → CO(g)", "times": "3", "rev-vdW-DF2": [2.08, 2.08, -5.6, -1.9, 0.6], "r²SCAN+rVV10": [2.26, 2.26, -7.5, -3.5, -0.7], "optB88-vdW": [2.04, 2.04, -5.2, -1.6, 0.9], "RPBE": [1.72, 1.72, -1.7, 1.3, 3.4], "log10_prefactor": 16.4}, {"step": "Co* → Co(s)", "note": "r²SCAN+rVV10's energy is left out, since the adatom's borrowed change with spin wouldn't cancel against the solid's own. That functional's simulation still uses it.", "reaction_energy_eV": {"rev-vdW-DF2": -1.12, "optB88-vdW": -1.08, "RPBE": -0.96}}, {"step": "1/2 Co(s) + Si* → 1/2 CoSi2(s)", "times": "2", "reaction_energy_eV": {"rev-vdW-DF2": -0.59, "r²SCAN+rVV10": -0.55, "optB88-vdW": -0.58, "RPBE": -0.57}}]}, {"dose": "SiH2I2", "sum": "4 SiH2I2(g) + 1/3 CH2CHC* → 2 SiI4(g) + 1/3 CH3CHCH2(g) + 7/2 H2(g) + 2 Si*", "steps": [{"step": "SiH2I2(g) → SiH2I2*", "times": "4", "rev-vdW-DF2": [-2.5, 0.0, 4.7, 4.6, 4.6], "r²SCAN+rVV10": [-2.73, 0.0, 4.7, 4.6, 4.6], "optB88-vdW": [-2.39, 0.0, 4.7, 4.6, 4.6], "RPBE": [-1.22, 0.0, 4.7, 4.6, 4.6]}, {"step": "SiH2I2* → SiHI2* + H*, with no saddle by assumption", "times": "4", "note": "Many starts of SiH2I2* fell apart as they relaxed on the learned potential PET-MAD, so the simulation lets it split and rejoin with no saddle, beside any path that has one. DFT didn't test that.", "reaction_energy_eV": {"rev-vdW-DF2": -0.23, "r²SCAN+rVV10": -0.28, "optB88-vdW": -0.1, "RPBE": -0.15}}, {"step": "SiHI2* → SiI2* + H*", "times": "4", "rev-vdW-DF2": [-0.05, 0.02, 13.0, 13.0, 13.1], "r²SCAN+rVV10": [0.01, 0.05, 12.7, 12.8, 12.9], "optB88-vdW": [-0.08, 0.03, 13.0, 13.0, 13.0], "RPBE": [-0.06, 0.03, 12.9, 12.9, 13.0], "bonds_at_the_saddle": "Si–H 2.20 Å", "log10_prefactor": 13.2}, {"step": "CH2CHC* + H* → CH2CHCH*", "times": "1/3", "rev-vdW-DF2": [-0.43, 0.48, 8.1, 9.0, 9.7], "r²SCAN+rVV10": [-0.45, 0.53, 7.6, 8.6, 9.3], "optB88-vdW": [-0.46, 0.5, 7.9, 8.9, 9.5], "RPBE": [-0.59, 0.5, 7.9, 8.8, 9.5], "bonds_at_the_saddle": "C–H 1.56 Å", "log10_prefactor": 13.2}, {"step": "CH2CHCH* + H* → CH2CHCH2*", "times": "1/3", "rev-vdW-DF2": [-0.49, 0.78, 6.3, 7.7, 8.7], "r²SCAN+rVV10": [-0.47, 0.91, 4.8, 6.5, 7.7], "optB88-vdW": [-0.54, 0.75, 6.6, 8.0, 8.9], "RPBE": [-0.59, 0.74, 6.7, 8.0, 9.0], "bonds_at_the_saddle": "C–H 1.84 Å", "log10_prefactor": 14.5}, {"step": "CH2CHCH2* + H* → CH3CHCH2*", "times": "1/3", "values": "as above"}, {"step": "CH3CHCH2* → CH3CHCH2(g)", "times": "1/3", "values": "as above"}, {"step": "SiI2* → SiI* + I*", "times": "2", "rev-vdW-DF2": [0.05, 0.17, 10.7, 11.0, 11.2], "r²SCAN+rVV10": [0.06, 0.26, 9.7, 10.2, 10.5], "optB88-vdW": [0.02, 0.14, 11.0, 11.3, 11.5], "RPBE": [-0.04, 0.17, 10.7, 11.0, 11.2], "bonds_at_the_saddle": "Si–I 3.30 Å", "log10_prefactor": 12.5}, {"step": "SiI* → Si* + I*", "times": "2", "rev-vdW-DF2": [0.16, 0.19, 10.3, 10.7, 10.9], "r²SCAN+rVV10": [0.12, 0.2, 10.2, 10.6, 10.8], "optB88-vdW": [0.15, 0.16, 10.6, 10.9, 11.1], "RPBE": [0.1, 0.16, 10.6, 10.9, 11.1], "bonds_at_the_saddle": "Si–I 4.33 Å", "log10_prefactor": 12.3}, {"step": "SiI2* + I* → SiI3*", "times": "2", "note": "Its lowest proposed path had no saddle. Any further barrier is the height of a pose on that path over the lowest one.", "rev-vdW-DF2": [0.58, 0.58, 6.7, 7.9, 8.7], "r²SCAN+rVV10": [0.69, 0.69, 5.5, 6.9, 7.9], "optB88-vdW": [0.46, 0.46, 8.0, 8.9, 9.6], "RPBE": [8.3, 9.0, 9.5], "log10_prefactor": 13.0}, {"step": "SiI3* + I* → SiI4*", "times": "2", "note": "In DFT further bonds parted beyond its top.", "rev-vdW-DF2": [0.12, 0.13, 11.3, 11.5, 11.7], "r²SCAN+rVV10": [0.23, 0.27, 9.8, 10.3, 10.6], "optB88-vdW": [0.09, 0.13, 11.2, 11.5, 11.7], "RPBE": [0.55, 0.56, 6.6, 7.7, 8.4], "bonds_at_the_saddle": "Si–I 3.12 Å", "log10_prefactor": 12.6}, {"step": "SiI4* → SiI4(g)", "times": "2", "rev-vdW-DF2": [3.47, 3.47, -19.6, -13.3, -9.0], "r²SCAN+rVV10": [3.54, 3.54, -20.4, -14.0, -9.5], "optB88-vdW": [3.48, 3.48, -19.7, -13.4, -9.0], "RPBE": [1.45, 1.45, 1.9, 4.5, 6.2], "log10_prefactor": 17.2}, {"step": "2 H* → H2*", "times": "7/2", "rev-vdW-DF2": [-0.21, 0.22, 11.6, 12.0, 12.3], "r²SCAN+rVV10": [-0.26, 0.16, 12.2, 12.5, 12.7], "optB88-vdW": [-0.2, 0.26, 11.1, 11.6, 11.9], "RPBE": [-0.21, 0.26, 11.1, 11.6, 11.9], "bonds_at_the_saddle": "H–H 1.97 Å", "log10_prefactor": 13.9}, {"step": "H2* → H2(g)", "times": "7/2", "rev-vdW-DF2": [0.66, 0.66, 8.5, 9.6, 10.3], "r²SCAN+rVV10": [0.83, 0.83, 6.6, 8.0, 9.0], "optB88-vdW": [0.59, 0.59, 9.2, 10.2, 10.8], "RPBE": [0.44, 0.44, 10.8, 11.5, 11.9], "log10_prefactor": 15.3}]}]}, "competing_reactions": {"fastest_steps_of_each_reactant_and_ligand": {"Co(CH2CHCH2)(CO)3*": [{"step": "Co(CH2CHCH2)(CO)3* → Co(CH2CHCH2)(CO)2* + CO*", "values": "as above"}, {"step": "Co(CH2CHCH2)(CO)3* → Co(CH2CHCH)(CO)3* + H*", "rev-vdW-DF2": [-0.29, 0.55, 9.0, 9.9, 10.5], "r²SCAN+rVV10": [-0.31, 0.59, 8.7, 9.6, 10.3], "optB88-vdW": [-0.21, 0.54, 9.1, 10.0, 10.6], "RPBE": [-0.19, 0.28, 11.9, 12.3, 12.5], "bonds_at_the_saddle": "C–H 1.54 Å", "log10_prefactor": 14.8}, {"step": "Co(CH2CHCH2)(CO)3* + H* → Co(CO)3* + CH3CHCH2*", "note": "Its top is the highest of several saddles.", "rev-vdW-DF2": [-1.77, 0.81, 5.2, 6.8, 7.9], "r²SCAN+rVV10": [-1.74, 0.96, 3.7, 5.5, 6.8], "optB88-vdW": [-1.8, 0.76, 5.7, 7.2, 8.2], "RPBE": [-2.16, 0.65, 7.0, 8.2, 9.1], "bonds_at_the_saddle": "Co–C 2.06 Å, C–H 1.73 Å", "log10_prefactor": 13.9}, {"step": "Co(CH2CHCH2)(CO)3* → Co(CH2CHCH2)(CO)3(g)", "rev-vdW-DF2": [2.01, 2.01, -1.3, 2.3, 4.8], "r²SCAN+rVV10": [2.34, 2.34, -4.9, -0.6, 2.3], "optB88-vdW": [1.94, 1.94, -0.7, 2.9, 5.3], "RPBE": [0.17, 0.17, 13.0, 13.1, 13.1], "log10_prefactor": 20.0}], "SiH2I2*": [{"step": "SiH2I2* → SiHI2* + H*, with no saddle by assumption", "values": "as above"}, {"step": "SiH2I2* → SiH2I* + I*", "rev-vdW-DF2": [-0.47, 0.1, 11.1, 11.3, 11.4], "r²SCAN+rVV10": [-0.58, 0.14, 10.7, 11.0, 11.2], "optB88-vdW": [-0.39, 0.09, 11.2, 11.4, 11.5], "RPBE": [-0.49, 0.12, 10.9, 11.1, 11.3], "bonds_at_the_saddle": "I–Si 3.36 Å", "log10_prefactor": 12.2}, {"step": "SiH2I2* → SiHI2* + H*", "rev-vdW-DF2": [-0.23, 0.61, 6.7, 7.8, 8.6], "r²SCAN+rVV10": [-0.28, 0.73, 5.3, 6.7, 7.6], "optB88-vdW": [-0.1, 0.56, 7.2, 8.2, 8.9], "RPBE": [-0.15, 0.61, 6.6, 7.7, 8.5], "bonds_at_the_saddle": "Si–H 2.95 Å", "log10_prefactor": 13.1}, {"step": "SiH2I2* → SiH2I2(g)", "rev-vdW-DF2": [2.5, 2.5, -9.2, -4.6, -1.5], "r²SCAN+rVV10": [2.73, 2.73, -11.6, -6.7, -3.2], "optB88-vdW": [2.39, 2.39, -8.0, -3.7, -0.7], "RPBE": [1.22, 1.22, 4.5, 6.6, 8.1], "log10_prefactor": 17.3}], "CH2CHCH2*": [{"step": "CH2CHCH2* → CH2CHCH* + H*", "values": "as above"}, {"step": "CH2CHCH2* → CH2CH* + CH2*", "rev-vdW-DF2": [0.4, 1.16, 1.6, 3.6, 5.0], "r²SCAN+rVV10": [0.39, 1.17, 1.4, 3.5, 4.9], "optB88-vdW": [0.4, 1.2, 3.3, 4.8], "RPBE": [0.43, 1.2, 1.1, 3.2, 4.7], "bonds_at_the_saddle": "C–C 2.31 Å", "log10_prefactor": 13.8}], "CO*": [{"step": "CO* → CO(g)", "values": "as above"}, {"step": "CO* → C* + O*", "rev-vdW-DF2": [1.45, 2.74, -16.5, -11.6, -8.1], "r²SCAN+rVV10": [1.52, 2.84, -17.6, -12.5, -8.9], "optB88-vdW": [1.36, 2.79, -17.1, -12.0, -8.5], "RPBE": [2.04, 3.03, -19.7, -14.2, -10.3], "bonds_at_the_saddle": "C–O 1.86 Å", "log10_prefactor": 12.5}]}, "the_precursor_alone": {"gases_given_off_less_taken_up_per_nm2": {"CO(g)": 29, "H2(g)": 16, "Co(CH2CHCH2)(CO)3(g)": -9.6, "C2H2(g)": 7.1, "C2H4(g)": 0.24, "CH3CHCH2(g)": 0.13}, "left_on_each_nm2": {"C2*": 6.8, "Co*": 0.12}, "one_of_its_routes": "Co(CH2CHCH2)(CO)3(g) → Co(s) + 3/2 C2H2(g) + 3 CO(g) + H2(g)", "steps": [{"step": "Co(CH2CHCH2)(CO)3(g) → Co(CH2CHCH2)(CO)3*", "values": "as above"}, {"step": "Co(CH2CHCH2)(CO)3* → Co(CH2CHCH2)(CO)2* + CO*", "values": "as above"}, {"step": "Co(CH2CHCH2)(CO)2* → Co(CH2CHCH2)(CO)* + CO*", "values": "as above"}, {"step": "Co(CH2CHCH2)(CO)* → Co(CH2CHCH2)* + CO*", "rev-vdW-DF2": [-0.12, 0.35, 9.4, 10.2, 10.7], "r²SCAN+rVV10": [-0.2, 0.32, 9.8, 10.5, 11.0], "optB88-vdW": [-0.16, 0.28, 10.1, 10.8, 11.2], "RPBE": [-0.27, 0.23, 10.7, 11.2, 11.6], "bonds_at_the_saddle": "Co–C 2.37 Å", "log10_prefactor": 13.3}, {"step": "Co(CH2CHCH2)* → Co(CH2CHCH)* + H*", "rev-vdW-DF2": [0.5, 0.69, 6.3, 7.4, 8.2], "r²SCAN+rVV10": [0.53, 0.72, 6.0, 7.2, 8.0], "optB88-vdW": [0.52, 0.75, 5.7, 6.9, 7.8], "RPBE": [0.56, 0.73, 5.9, 7.1, 7.9], "bonds_at_the_saddle": "C–H 1.78 Å", "log10_prefactor": 13.5}, {"step": "Co(CH2CHCH)* → Co* + CH2CHCH*", "rev-vdW-DF2": [0.58, 1.41, -1.7, 0.8, 2.5], "r²SCAN+rVV10": [0.68, 1.61, -3.9, -1.0, 1.0], "optB88-vdW": [0.57, 1.4, -1.7, 0.8, 2.6], "RPBE": [0.54, 1.4, -1.7, 0.8, 2.6], "bonds_at_the_saddle": "Co–C 2.48 Å", "log10_prefactor": 13.1}, {"step": "CH2CHCH* → CH2CHC* + H*", "values": "as above"}, {"step": "CH2CHC* → CHC* + CH2*", "rev-vdW-DF2": [0.9, 1.49, -2.0, 0.6, 2.5], "r²SCAN+rVV10": [0.89, 1.48, -1.9, 0.7, 2.5], "optB88-vdW": [0.83, 1.53, -2.4, 0.3, 2.2], "RPBE": [0.67, 1.53, -2.4, 0.3, 2.2], "bonds_at_the_saddle": "C–C 2.14 Å", "log10_prefactor": 13.7}, {"step": "CO* → CO(g)", "times": "3", "values": "as above"}, {"step": "CH2* → CH* + H*", "rev-vdW-DF2": [0.2, 0.61, 7.7, 8.6, 9.3], "r²SCAN+rVV10": [0.07, 0.6, 7.8, 8.7, 9.4], "optB88-vdW": [0.24, 0.69, 6.8, 7.9, 8.7], "RPBE": [0.38, 0.79, 5.8, 7.1, 8.0], "bonds_at_the_saddle": "C–H 1.73 Å", "log10_prefactor": 14.0}, {"step": "CHC* + H* → C2H2*", "rev-vdW-DF2": [-0.6, 0.18, 10.6, 10.9, 11.1], "r²SCAN+rVV10": [-0.57, 0.17, 10.8, 11.1, 11.3], "optB88-vdW": [-0.53, 0.3, 9.3, 9.9, 10.3], "RPBE": [-0.45, 0.52, 7.1, 8.0, 8.7], "bonds_at_the_saddle": "C–H 1.78 Å", "log10_prefactor": 12.5}, {"step": "2 CH* → C2H2*", "times": "1/2", "rev-vdW-DF2": [-0.08, 1.26, 0.0, 2.3, 3.9], "r²SCAN+rVV10": [0.16, 1.41, -1.7, 0.9, 2.7], "optB88-vdW": [-0.03, 1.32, -0.7, 1.7, 3.4], "RPBE": [-0.23, 1.24, 0.2, 2.4, 4.0], "bonds_at_the_saddle": "C–C 2.10 Å", "log10_prefactor": 13.3}, {"step": "C2H2* → C2H2(g)", "times": "3/2", "rev-vdW-DF2": [2.07, 2.07, -4.1, -0.4, 2.2], "r²SCAN+rVV10": [2.26, 2.26, -6.2, -2.1, 0.7], "optB88-vdW": [1.93, 1.93, -2.7, 0.8, 3.2], "RPBE": [1.34, 1.34, 3.7, 6.0, 7.7], "log10_prefactor": 17.8}, {"step": "2 H* → H2*", "values": "as above"}, {"step": "H2* → H2(g)", "values": "as above"}, {"step": "Co* → Co(s)", "values": "as above"}]}, "by_thermodynamics": {"about": "Each reactant's most favourable overall reaction by itself or with the film, whatever its rate, among the calculated solids and this network's gases, by rev-vdW-DF2's free energy at 300 °C.", "Co(CH2CHCH2)(CO)3": {"reaction": "4 CoSi(s) + Co(CH2CHCH2)(CO)3(g) → 5/2 Co2Si(s) + 3/2 SiO2(s) + 19/4 C(s) + 5/4 CH4(g)", "electronic energy, and free energy at 200, 300 and 400 °C with each gas at 1 bar, in eV": {"rev-vdW-DF2": [-8.73, -8.06, -7.93, -7.79], "r²SCAN+rVV10": [-9.76, -9.09, -8.96, -8.82], "optB88-vdW": [-9.29, -8.63, -8.49, -8.35], "RPBE": [-6.76, -6.1, -5.97, -5.83]}, "agreement": "The functionals agree on the sign at 300 °C, where they differ by up to 2.99 eV, or 38% of its mean size."}, "SiH2I2": {"reaction": "1/2 CoSi(s) + SiH2I2(g) → 1/2 CoSi2(s) + 1/2 SiI4(g) + H2(g)", "electronic energy, and free energy at 200, 300 and 400 °C with each gas at 1 bar, in eV": {"rev-vdW-DF2": [-0.2, -0.38, -0.44], "r²SCAN+rVV10": [-0.19, -0.37, -0.4, -0.43], "optB88-vdW": [-0.16, -0.34, -0.37], "RPBE": [-0.01, -0.19, -0.22, -0.25]}}}, "decomposition_in_the_gas": {"method": "Single points in Gaussian bases in our DFT code, on PBE0-D3(BJ) structures, for the single steps that a search with the learned potential OrbMol-v2 found likeliest. Saddles have transition-state theory's rates, and bonds that break without one a ceiling, from rejoining at every collision. The rates are for 10 Pa of the vapour in 100 Pa of N2, and are forward ones alone, so less is lost where the products rejoin. Surfaces, chains and routes of several steps aren't counted, and can be far faster. Against 5 measured rates of silanes' and aluminium alkyls' eliminations at high pressure, the rates were off by a mean factor of 18.1 in ωB97M-V, 19.8 in PBE0-D3(BJ) and 86.0 in r²SCAN-D4. As free-energy barriers, in ωB97M-V, 8 differences between them of over 0.2 eV (0.68 on average) were 29% off, and 100% had the right sign. So ωB97M-V missed our pass mark (tenfold, with differences under 50% off and 85% right in sign). No transition metal's rate was checked, nor the slowing at low pressure. These rates aren't in the simulation.", "Co(CH2CHCH2)(CO)3": {"fastest_at_400_°C": "Co(CH2CHCH2)(CO)3 → Co(CH2CHCH2)(CO)2 + CO", "log10 of a ceiling on the calculated channels' forward rate per second at 200, 300 and 400 °C": {"ωB97M-V": [5.6, 6.3, 6.6], "PBE0-D3(BJ)": [4.8, 5.8, 6.3], "r²SCAN-D4": [3.1, 4.9, 5.8], "ωB97M(2)": [0.8, 3.6, 5.1], "CCSD(T)": [4.6, 5.7, 6.3]}}, "SiH2I2": {"fastest_at_400_°C": "SiH2I2 → SiHI + HI", "log10 of the calculated channels' forward rate per second at 200, 300 and 400 °C": {"ωB97M-V": [-13.2, -8.7, -5.7], "PBE0-D3(BJ)": [-14.2, -9.5, -6.2], "r²SCAN-D4": [-14.1, -9.3, -6.1], "ωB97M(2)": [-13.8, -9.3, -6.1], "CCSD(T)": [-13.5, -9.0, -5.8]}}}}, "simulated_growth": {"about": "Simulated every 25 °C. Growth is the metal's atoms a nm² in the last cycle, and counts from 0.15. It's unlimited, as in chemical vapour deposition, if it's over 30 or if a dose of the precursor by itself still deposits over a quarter as much after 200 to 1,900 s of it, on the shared steps, which lack any traps or routes that this cycle's add. That deposit may then still be changing, by tenfold or more. What one reactant deposits otherwise is named at about that share, and etching is a net loss of the metal. Such rates assume an endless supply of gas. Self-limited growth needn't be saturated, since the cycle may clear the residues that stop a reactant by itself. A window is where growth is self-limited, the metal's share of the deposit is within 9 at.% of the film's, the precursor doesn't go on depositing with its residues, and no foreign solid is named. One is named only if it's favoured at the end of every dose (in unlimited growth, of the precursor's), among the elements and the incomplete set of compounds, nearly all binary, that were calculated. The face also has to hold over one atom a nm² of each of its foreign elements, even if only in whole ligands, so a solid may be favoured within a window too. Of several, the one that gains most for each of its atoms is named, though another may be more stable. Wherever growth passed those tests as self-limited, up to five cycles were also run with the precursor's dose 100 times as long, and likewise with that of any co-reactant with Al or Zn. The precursor's part of a deposit is its metal, and that co-reactant's is all the rest. Unless that part was then under 4.5 atoms a nm², or under 7.5 times the usual growth, whole runs followed with the dose 10 and 100 times as long, and one that swings gives its mean. A rise from one length to the next is steep if each usual dose's length adds over 0.15 atoms a nm², and over a quarter of the usual growth. Growth doesn't count as self-limited where that part passes 45 atoms a nm² (80 for the precursor on a metal, with a co-reactant of Si or B, or with one of Al or Zn where the precursor alone deposits under 0.15) with or after a steep rise, even if it then levels off. Where the hundredfold dose gave under 45, but over 13.5 and over 22.5 times the usual growth, a dose 1,000 times as long was run too, which counts only if its own rise is steep. All those runs start from the clean face, which a longer dose can poison sooner, so a rise can be missed. All four functionals put every checked deposition from a halide, a carbonyl or RuO4 too far uphill, by about half of its enthalpy's mean size, so a lack of growth, or etching, may be false even where they agree.", "doubt": "Any metal from the precursor by itself grows at this compound face's rates, though it would soon cover the face, so such growth may be false. The precursor's carbon has no sink in the model's main runs, so any that stays shuts the face, and limits the growth by assumption. A lack of deposition by the precursor alone, or a window's upper end, is therefore no sign that it's stable. In the other limit, if its carbon can also become graphite with no barrier, which may be too easy, the precursor alone first goes on depositing at 200 °C in rev-vdW-DF2. Only bare C atoms and chains become graphite, so any other fragments can jam the face, and delay that by over 100 K. Growth counts as self-limited at 375 to 650 °C in RPBE, though it's unlimited at a lower temperature. Only thresholds tell the two apart, so it may still rise in step with the dose.", "rev-vdW-DF2": {"outcomes": {"50 °C": "no growth of CoSi, with solid C favoured", "75 °C": "no growth of CoSi, with solid SiC favoured", "100 to 175 °C": "self-limited growth, off the film's composition, with solid SiC favoured", "200 to 225 °C": "self-limited growth, off the film's composition", "250 to 300 °C": "self-limited growth, off the film's composition, with solid C favoured", "325 to 400 °C": "unlimited growth, off the film's composition, with solid C favoured", "425 °C": "unlimited growth, off the film's composition, with solid C favoured; a dose converts or removes nearly all of the main solid within reach, so the amounts may depend on that assumed depth", "450 to 650 °C": "unlimited growth, off the film's composition, with solid C favoured; a dose converts or removes nearly all of the main solid within reach, so the amounts may depend on that assumed depth; the precursor by itself deposits more if its residues can form Co3C (which is unstable to its elements at 300 °C, and so stands for an impure film)"}, "°C": [100, 150, 200, 250, 300, 350], "Co in a cycle": [0.18, 1.5, 8.5, 8.0, 8.1, 5.9, 6.0], "Si in a cycle": [0.36, 2.9, 17, 16, 16, 12, 12], "Co from the precursor alone, with no sink for its carbon": [0.006, 0.012, 0.12, 0.075, 2.5], "Co from the precursor alone, if its residues can form solids, and its carbon graphite, with no barrier": [0.006, 0.014, 0.8, 12, 79, 520, 2600], "atoms a nm² in a cycle with longer doses of Co(CH2CHCH2)(CO)3": {"250 °C": {"times as long": [1, 10, 100], "Co": [8.0, 16, 74], "Si": [16, 32, 150]}, "275 °C": {"times as long": [1, 10, 100], "Co": [8.4, 20, 130], "Si": [17, 40, 260]}, "300 °C": {"times as long": [1, 10, 100], "Co": [8.1, 180], "Si": [16, 48, 360]}}, "C left in broken ligands by its first dose": [0.48, 4.7, 12, 12], "at_75_°C_where_the_cycles_give_no_growth": {"left_on_each_nm2": {"CO*": 4.7, "Co(CH2CHCH2)(CO)*": 0.16, "Co(CH2CHCH)*": 0.077}, "most_limiting_step": "CO* → CO(g), in the dose and purge of Co(CH2CHCH2)(CO)3. Its barrier on the bare face is 2.08 eV. Made ten times faster both ways, it raises the growth a few cycles later from 0.049 to 0.11, the most of 18 tried that pile up no residue. Over the last 20 of 200 more cycles the mean growth is 0.14 with that haste, and 0.049 without."}}, "r²SCAN+rVV10": {"outcomes": {"50 to 100 °C": "no growth of CoSi, with solid SiC favoured", "125 to 175 °C": "self-limited growth, off the film's composition, with solid SiC favoured", "200 to 475 °C": "self-limited growth, off the film's composition, with solid C favoured", "500 to 625 °C": "self-limited growth, off the film's composition, with solid C favoured; the precursor by itself deposits more if its residues can form Co3C (which is unstable to its elements at 300 °C, and so stands for an impure film)", "650 °C": "unlimited growth, off the film's composition, with solid C favoured; the precursor by itself deposits more if its residues can form Co3C (which is unstable to its elements at 300 °C, and so stands for an impure film)"}, "°C": [100, 150, 200, 250, 300, 350], "Co in a cycle": [0.097], "Si in a cycle": [21], "Co from the precursor alone, with no sink for its carbon": [0.0065, 0, 0, 0.024], "Co from the precursor alone, if its residues can form solids, and its carbon graphite, with no barrier": [0.0065, 0], "atoms a nm² in a cycle with longer doses of Co(CH2CHCH2)(CO)3": {"150 °C": {"times as long": [1, 10, 100], "Co": [3.1, 7.3], "Si": [6.2, 15]}, "325 °C": {"times as long": [1, 10, 100], "Co": [15], "Si": [3.3, 6.9, 30]}, "350 °C": {"times as long": [1, 10, 100], "Co": [17], "Si": [6.9, 33]}, "375 °C": {"times as long": [1, 10, 100], "Co": [1.9, 19], "Si": [3.8, 7.2, 39]}, "400 °C": {"times as long": [1, 10, 100], "Co": [21], "Si": [7.2, 42]}}, "C left in broken ligands by its first dose": [0.53, 2.6], "at_100_°C_where_the_cycles_give_no_growth": {"most_limiting_step": "None was confirmed. Making Co(CH2CHCH2)(CO)3* → Co(CH2CHCH)(CO)3* + H* ten times faster both ways raises the growth a few cycles later from 0.097 to 0.16, the most of 18 tried that pile up no residue, but that gain fades. Over the last 20 of 200 more cycles the mean growth is 0.14 with that haste, and 0.097 without. No other step was followed so long."}}, "optB88-vdW": {"outcomes": {"50 to 75 °C": "no growth of CoSi, with solid C favoured", "100 to 175 °C": "self-limited growth, off the film's composition, with solid SiC favoured", "200 to 225 °C": "self-limited growth, off the film's composition, with solid C favoured", "250 to 550 °C": "unlimited growth, off the film's composition, with solid C favoured", "575 to 650 °C": "unlimited growth, off the film's composition, with solid C favoured; the precursor by itself deposits more if its residues can form Co3C (which is unstable to its elements at 300 °C, and so stands for an impure film)"}, "°C": [100, 150, 200, 250, 300, 350], "Co in a cycle": [0.59, 2.6, 7.6, 8.8, 29, 180, 740], "Si in a cycle": [1.2, 5.2, 15, 18, 57, 370, 1500], "Co from the precursor alone, with no sink for its carbon": [0.0053, 0.26, 3.1, 27, 180, 740], "Co from the precursor alone, if its residues can form solids, and its carbon graphite, with no barrier": [0.0053, 0.03, 0.32, 5.9, 38, 290, 1700], "C left in broken ligands by its first dose": [0.71, 8.1, 10, 10, 10, 10], "at_75_°C_where_the_cycles_give_no_growth": {"left_on_each_nm2": {"Co(CH2CHCH2)(CO)*": 2.5, "Co(CH2CHCH)*": 0.28, "Co(CH2CHCH2)*": 0.24}, "most_limiting_step": "CH2CHCH2* + H* → CH3CHCH2*, in the dose and purge of SiH2I2. Its barrier on the bare face is 0.58 eV. Made ten times faster both ways, it raises the growth a few cycles later from 0.02 to 0.21, the most of 16 tried that pile up no residue. Over the last 20 of 200 more cycles the mean growth is 0.22 with that haste, and 0.02 without."}}, "RPBE": {"outcomes": {"50 °C": "no growth of CoSi", "75 to 175 °C": "no growth of CoSi, with solid C favoured", "200 °C": "self-limited growth, off the film's composition, with solid C favoured", "225 °C": "self-limited growth, off the film's composition", "250 °C": "unlimited growth, off the film's composition, with solid C favoured", "275 to 325 °C": "unlimited growth, off the film's composition", "350 °C": "unlimited growth, off the film's composition; the precursor by itself deposits more if its residues can form Co3C (which is unstable to its elements at 300 °C, and so stands for an impure film)", "375 to 650 °C": "self-limited growth, off the film's composition"}, "°C": [100, 150, 200, 250, 300, 350], "Co in a cycle": [0.0062, 0.017, 0.23, 0.32, 0.32, 0.3, 0.28], "Si in a cycle": [0.012, 0.033, 0.46, 0.64, 0.61, 0.56], "Co from the precursor alone, with no sink for its carbon": [0.0075, 0.012, 0.018, 0.13, 0.23, 0.12, 0.041], "the same if its residues can form solids": [0.0075, 0.012, 0.018, 0.13, 0.23, 0.18, 0.073], "Co from the precursor alone, if its residues can form solids, and its carbon graphite, with no barrier": [0.0076, 0.01, 0.021, 0.29, 0.34, 0.33, 0.3], "atoms a nm² in a cycle with longer doses of Co(CH2CHCH2)(CO)3": {"375 °C": {"times as long": [1, 10, 100], "Co": [0.29, 2.3, 7.0], "Si": [0.58, 4.6]}, "400 °C": {"times as long": [1, 10, 100], "Co": [0.28, 2.0, 5.8], "Si": [0.56, 3.9, 12]}}, "still_changing_in_the_last_cycle": "75 °C", "C left in broken ligands by its first dose": [0.94, 1.0, 0.86, 0.8, 0.56, 0.51, 0.53], "at_175_°C_where_the_cycles_give_no_growth": {"left_on_each_nm2": {"CO*": 3.3}, "most_limiting_step": "CO* → CO(g), in the dose and purge of SiH2I2. Its barrier on the bare face is 1.72 eV. Made ten times faster both ways, it raises the growth a few cycles later from 0.069 to 0.24, the most of 35 tried that pile up no residue. Over the last 20 of 200 more cycles the mean growth is 0.25 with that haste, and 0.069 without."}}, "rev-vdW-DF2, if every adsorbate crowds every other": {"50 to 75 °C": "no growth of CoSi", "100 °C": "no growth of CoSi, with solid C favoured", "125 to 575 °C": "no growth of CoSi", "600 to 650 °C": "no growth of CoSi; the precursor by itself deposits more if its residues can form Co3C (which is unstable to its elements at 300 °C, and so stands for an impure film)"}, "rev-vdW-DF2, if a metal atom can join or leave the film with one halogen, as at a kink": {"50 °C": "no growth of CoSi, with solid C favoured", "75 °C": "no growth of CoSi, with solid SiC favoured", "100 to 175 °C": "self-limited growth, off the film's composition, with solid SiC favoured", "200 to 225 °C": "self-limited growth, off the film's composition", "250 to 275 °C": "self-limited growth, off the film's composition, with solid C favoured", "300 °C": "growth, off the film's composition, with solid C favoured; the deposit rises steeply with a longer dose of Co(CH2CHCH2)(CO)3, to several layers", "325 to 400 °C": "unlimited growth, off the film's composition, with solid C favoured", "425 °C": "unlimited growth, off the film's composition, with solid C favoured; a dose converts or removes nearly all of the main solid within reach, so the amounts may depend on that assumed depth", "450 to 650 °C": "unlimited growth, off the film's composition, with solid C favoured; a dose converts or removes nearly all of the main solid within reach, so the amounts may depend on that assumed depth; the precursor by itself deposits more if its residues can form Co3C (which is unstable to its elements at 300 °C, and so stands for an impure film)"}}, "one_simulated_cycle": {"about": "Cycle 5 of rev-vdW-DF2's simulation at 200 °C, on each nm². Only the largest amounts are given.", "doses": [{"dose": "Co(CH2CHCH2)(CO)3", "gases_given_off_less_taken_up": {"CO(g)": 25, "Co(CH2CHCH2)(CO)3(g)": -8.5, "H2(g)": 3.4, "CH3CHCH2(g)": 1.7, "C2H4(g)": 0.6, "C2H2(g)": 0.2}, "left_after_its_purge": {"SiCH2CHCH2*": 2.6, "Si*": 2.4, "CH2CHC*": 2.0, "C2*": 1.4, "Co(CH2CHCH)*": 0.95}, "change_in_solids": {"CoSi(s)": 5.5, "CoSi2(s)": 2.0}}, {"dose": "SiH2I2", "gases_given_off_less_taken_up": {"SiH2I2(g)": -19000, "H2(g)": 19000, "SiI2(g)": 19000, "SiI4(g)": 16, "CH3CHCH2(g)": 4.7, "C2H4(g)": 2.0, "CH4(g)": 0.77}, "left_after_its_purge": {"Si*": 14, "C2*": 0.34}, "change_in_solids": {"CoSi2(s)": 6.5, "CoSi(s)": -5.5}}]}, "simulated_window_up_to_400_°C": {"rev-vdW-DF2": "none", "r²SCAN+rVV10": "none", "optB88-vdW": "none", "RPBE": "none", "agreement": "No functional has one.", "rev-vdW-DF2, if every adsorbate crowds every other": "none", "rev-vdW-DF2, if a metal atom can join or leave the film with one halogen, as at a kink": "none", "self-limited growth, without the window's other conditions": {"rev-vdW-DF2": "100 to 300 °C", "r²SCAN+rVV10": "125 to 400 °C", "optB88-vdW": "100 to 225 °C"}}}